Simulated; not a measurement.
{"formula": "Rb2LiIrH6", "space_group": "P-3m1", "property": "orbital make-up of the electronic states", "method": {"name": "r²SCAN, with Löwdin's projections of the states", "program": "our DFT code", "known_error": "In our tests on 61 crystals, our DFT code and VASP agreed within 0.05 eV on a centre and 1 point on a share nine times in ten, but another choice of orbitals often changes a share by 10 to 60% of itself, and typically moves a centre by 0.1 eV, or by 0.3 for an early metal's d and 0.7 for a metal's p."}, "notes": ["Our DFT code projects the states on free atoms' orbitals, made orthogonal by Löwdin's method, and our own script averages over energy, so counts and shares are approximate.", "A shell's centre is the mean energy of the middle 80% of its filled states, over all its element's atoms, and its marks are the means around their 10% and 90% points. Its count includes its share of the bonds, so a formally empty shell has one too.", "Energies are from the valence-band top, and states are counted down to −12 eV, or −17 for Rb 4p. A shell may have gaps between its marks, so its centre is a mean and needn't be a level. Weight in a distant band can pull a mark far out, and the centre too.", "The shares of the highest filled and the lowest empty state are means over any states that are degenerate with them. Those within 0.3 eV can differ, since a flatter band nearby can outweigh that state.", "These states are calculated without spin–orbit coupling, which would split Ir 5d and Rb 4p.", "The remaining notes are on the crystal's structure and ground state.", "The gap in r²SCAN is typically 20 to 30% too narrow, by our tests.", "With spin–orbit coupling a gap in r²SCAN is usually too narrow, so it needn't be nearer the real one than the gap without."], "caution": "Some of these results are doubtful; see the notes after them.", "structure": {"cell": {"a": 5.97, "c": 4.928}, "sites": [["Rb", "2d", "1/3", "2/3", 0.2626], ["Li", "1a", 0, 0, 0], ["Ir", "1b", 0, 0, 0.5], ["H", "6i", 0.1327, 0.8673, 0.6975]], "relaxed_in": "r²SCAN", "starting_structure": "a calculated one from the Alexandria database"}, "values": {"filled_shells": {"Rb 4p": {"electrons_per_atom": 6.0, "centre_eV": -10.16, "lower_mark_eV": -10.3, "upper_mark_eV": -10.0}, "Ir 5d": {"electrons_per_atom": 8.2, "centre_eV": -1.08, "lower_mark_eV": -3.9, "upper_mark_eV": 0.0}, "H 1s": {"electrons_per_atom": 1.3, "centre_eV": -2.28, "lower_mark_eV": -5.0, "upper_mark_eV": -1.1}}, "shares_within_0.3_eV_of_the_valence_band_top_percent": {"Ir 5d": 96, "H 1s": 1, "the rest": 3}, "shares_within_0.3_eV_of_the_conduction_band_bottom_percent": {"H 1s": 27, "Ir 5d": 23, "the rest": 50}, "shares_of_the_highest_filled_state_percent": {"Ir 5d": 98, "the rest": 2}, "shares_of_the_lowest_empty_state_percent": {"Ir 5d": 25, "H 1s": 24, "the rest": 50}}, "ground_state": {"method": "r²SCAN", "program": "our DFT code", "energy_above_hull_meV_per_atom": 0, "magnetic_order": "none"}, "notes_on_the_results": {"notes": ["The highest energy at which Rb 4p holds most of the states is −9.97 eV, and the next band begins 4.30 eV above that.", "The rest of the states lies in shells that aren't named, such as most elements' outer s, or in no orbital, as between the atoms. At the conduction-band bottom it is so large that the named shells are a poor description. Most metals' empty p shells aren't projected on, so their neighbours' counts and shares take in part of that weight."]}, "run_times": {"this_property": ["Our DFT code, r²SCAN single point with density of states (10 atoms, 5×5×5 k-mesh, 11×11×11 k-mesh for the density of states): 13 s on 16 vCPUs (Intel Xeon)."]}}